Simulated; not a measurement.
{"material": "amorphous Y₄₀Al₃₀Hf₁₇Ta₁₃ oxide", "family": "amorphous high-κ oxides", "design": {"base": "Y", "second": "Al", "second_percent": 30, "third": "Hf", "third_percent": 17, "fourth": "Ta", "fourth_percent": 13, "nitrogen": 0}, "nominal_atomic_percent": {"Al": 11.05, "Hf": 6.26, "O": 63.17, "Ta": 4.79, "Y": 14.73}, "method": "One cell of this glass, which learned potentials quenched from the melt and DFT then relaxed. One cell's values scatter about the glass's. Springs kept the hot anions from pairing. So fast a quench leaves more disorder than a real glass has, and the composition may really crystallise or unmix. VASP then calculated the cells in r²SCAN+rVV10 at one k-point, without spin. A cell counts as relaxed if no force is over 0.15 eV/Å. A learned potential proposes how the ions follow a strain or a field, and directions in which it slides are pinned. That can leave one cell's modulus a fifth too high. The moduli are Voigt's averages, an upper bound. Neighbours are counted within 1.32 times the cation's usual distance to its three nearest anions, and their means are over the cations. The mean bond length averages each kind of bond's median. The formation energy is from the elements' crystals and molecules, whose runs had their own cutoff and k-meshes, with no correction. The electrons' responses are plain r²SCAN's. The spectrum is of independent electrons on a finer mesh, with the empty bands raised by HSE06's shift. Tauc's line is fitted where α is 30,000 to 200,000 per cm, and no gap is given where it ends well below the cells' lowest transitions. The index is at 633 nm, from ε∞ in a finite field, with that spectrum's dispersion.", "check_against_measurements": {"summary": "Against measurements on dense films and bulk glasses of oxides and oxynitrides, this method's mean error, and its root-mean-square error in a change, were: density 1% low and 5% (45 cases); Young's modulus 18% low and 21% (29 cases); index 1% high and 3% (34 cases); dielectric constant κ 3% low and 37% (76 cases); Tauc gap 13% low and 23% (31 cases, and 1 with no value). Over amorphous materials of all sorts, they were 1% high and 2% for 50 bond lengths, and 1% high and 13% for 53 coordination numbers. No formation energy or thermal conductivity was compared.", "properties": {"density": {"bar": "met", "least_change_taken_as_resolved": "12%"}, "Young's modulus": {"bar": "missed, with an error in a change of 21% (23% among films), against a bar of 11% and 64% for predicting no change", "least_change_taken_as_resolved": "26%"}, "refractive index": {"bar": "missed, with an error in a change of 4.1% among films, against a bar of 3.5% and 19% for predicting no change", "least_change_taken_as_resolved": "7%"}, "dielectric constant κ": {"bar": "missed, with an error in a change of 37% (45% among films), against a bar of 15% and 90% for predicting no change", "least_change_taken_as_resolved": "57%"}, "Tauc gap": {"bar": "missed, with an error in a change of 23%, against a bar of 9% and 39% for predicting no change", "least_change_taken_as_resolved": "26%"}, "mean bond length": {"bar": "missed, with an error in a change of 2.7% among films, against a bar of 2% and 22% for predicting no change", "least_change_taken_as_resolved": "4%"}, "mean coordination number": {"bar": "missed, with an error in a change of 13% (15% among films), against a bar of 10% and 69% for predicting no change", "least_change_taken_as_resolved": "17%"}}}, "atoms_in_the_cell": {"Al": 11, "Hf": 6, "O": 62, "Ta": 5, "Y": 14}, "density_g_per_cm3": 6.054, "youngs_modulus_gpa": 119.884, "mean_coordination": 5.722, "mean_bond_length_angstrom": 2.095, "formation_energy_ev_per_atom": -3.541, "bulk_modulus_gpa": 101.609, "shear_modulus_gpa": 45.99, "failures": [], "structure_from_the_learned_potential": {"cubic_cell_side_angstrom": 10.748, "positions_angstrom": {"Al": [[6.209, 4.602, 2.137], [7.122, 6.085, 4.284], [3.32, 10.658, 7.877], [8.186, 8.43, 5.739], [4.999, 1.585, 5.024], [2.757, 2.742, 3.833], [6.277, 1.804, 2.054], [5.852, 10.301, 0.642], [9.706, 4.631, 7.431], [8.817, 1.72, 8.311], [1.11, 1.669, 6.278]], "Hf": [[9.799, 10.414, 4.452], [6.895, 6.168, 7.417], [4.423, 5.2, 9.663], [5.421, 2.704, 7.983], [4.201, 5.123, 4.692], [10.025, 6.64, 9.717]], "O": [[0.19, 7.506, 8.241], [2.259, 8.675, 5.984], [10.287, 6.663, 3.242], [7.202, 0.302, 1.518], [9.948, 8.49, 5.63], [5.112, 3.077, 10.191], [1.208, 2.402, 4.661], [1.135, 2.566, 7.772], [9.225, 1.476, 3.974], [6.195, 2.318, 6.188], [0.104, 4.048, 1.306], [7.954, 5.449, 5.742], [8.695, 5.403, 0.261], [7.939, 10.144, 5.33], [2.287, 2.488, 2.078], [5.913, 5.328, 0.501], [3.493, 1.041, 3.973], [9.359, 4.046, 3.383], [1.909, 10.193, 8.862], [2.543, 0.54, 6.4], [2.153, 7.297, 2.94], [0.113, 4.764, 8.94], [10.645, 0.413, 6.176], [8.712, 8.055, 10.475], [7.282, 3.186, 1.622], [2.536, 1.464, 10.328], [2.798, 4.118, 10.69], [0.096, 5.195, 6.242], [4.397, 9.295, 7.936], [5.078, 10.587, 5.592], [4.836, 3.302, 2.13], [0.253, 6.549, 0.797], [6.365, 4.492, 8.488], [6.212, 4.536, 4.004], [9.325, 2.465, 9.828], [4.834, 0.903, 1.106], [2.603, 4.578, 3.53], [5.582, 6.849, 8.953], [4.778, 6.43, 3.119], [0.254, 0.951, 0.75], [7.608, 5.933, 2.52], [9.014, 3.01, 7.053], [1.174, 10.024, 3.846], [7.175, 7.83, 4.436], [3.623, 6.684, 0.671], [5.351, 6.24, 6.053], [9.51, 9.681, 2.56], [7.097, 1.687, 8.705], [6.261, 1.452, 3.756], [8.658, 5.757, 8.346], [2.73, 5.95, 5.849], [4.077, 9.074, 3.737], [9.202, 10.741, 8.597], [7.386, 8.181, 7.263], [2.556, 9.45, 1.229], [3.999, 3.146, 5.119], [6.609, 9.684, 9.98], [3.886, 3.971, 8.028], [2.922, 6.221, 8.76], [0.196, 9.295, 10.634], [4.561, 0.991, 8.339], [5.514, 8.78, 1.525]], "Ta": [[1.633, 10.523, 0.018], [3.852, 7.78, 2.176], [2.829, 10.107, 4.762], [3.74, 2.524, 0.708], [9.486, 5.385, 2.062]], "Y": [[7.932, 3.054, 4.952], [1.896, 4.696, 7.523], [1.981, 5.314, 1.593], [7.514, 3.689, 10.243], [8.913, 10.276, 0.121], [0.417, 8.425, 2.027], [0.662, 2.905, 10.019], [0.008, 2.361, 2.727], [0.787, 6.875, 5.136], [6.27, 9.852, 3.848], [0.072, 9.52, 7.684], [6.352, 10.255, 7.832], [6.726, 7.36, 0.054], [3.784, 7.422, 7.237]]}}, "structure_relaxed_by_dft": {"cubic_cell_side_angstrom": 10.734, "positions_angstrom": {"Al": [[6.186, 4.606, 2.144], [7.069, 6.085, 4.297], [3.298, 10.671, 7.872], [8.169, 8.423, 5.733], [4.988, 1.582, 5.008], [2.744, 2.744, 3.82], [6.274, 1.806, 2.047], [5.853, 10.284, 0.636], [9.698, 4.618, 7.438], [8.811, 1.705, 8.306], [1.104, 1.678, 6.272]], "Hf": [[9.783, 10.4, 4.456], [6.898, 6.162, 7.406], [4.42, 5.217, 9.663], [5.418, 2.716, 7.97], [4.191, 5.114, 4.682], [10.036, 6.636, 9.701]], "O": [[0.213, 7.476, 8.199], [2.242, 8.689, 5.99], [10.266, 6.649, 3.252], [7.202, 0.301, 1.514], [9.934, 8.486, 5.618], [5.111, 3.087, 10.17], [1.198, 2.401, 4.654], [1.15, 2.559, 7.78], [9.199, 1.47, 3.962], [6.192, 2.288, 6.18], [0.077, 4.036, 1.292], [7.946, 5.452, 5.733], [8.663, 5.435, 0.258], [7.918, 10.139, 5.34], [2.268, 2.517, 2.06], [5.9, 5.321, 0.503], [3.479, 1.049, 3.939], [9.339, 4.037, 3.378], [1.888, 10.189, 8.845], [2.538, 0.553, 6.385], [2.151, 7.272, 2.937], [0.106, 4.747, 8.954], [10.617, 0.431, 6.173], [8.715, 8.053, 10.426], [7.274, 3.196, 1.62], [2.556, 1.428, 10.342], [2.789, 4.107, 10.658], [0.101, 5.167, 6.243], [4.38, 9.311, 7.937], [5.034, 10.57, 5.566], [4.828, 3.289, 2.14], [0.244, 6.535, 0.813], [6.382, 4.489, 8.477], [6.201, 4.509, 4.011], [9.314, 2.434, 9.835], [4.845, 0.907, 1.097], [2.587, 4.578, 3.539], [5.576, 6.844, 8.93], [4.782, 6.392, 3.093], [0.269, 0.923, 0.75], [7.579, 5.928, 2.529], [9.002, 3.003, 7.061], [1.163, 10.025, 3.84], [7.162, 7.831, 4.423], [3.618, 6.661, 0.655], [5.372, 6.24, 6.009], [9.462, 9.646, 2.576], [7.088, 1.679, 8.695], [6.249, 1.445, 3.745], [8.663, 5.766, 8.332], [2.738, 5.957, 5.855], [4.083, 9.037, 3.735], [9.205, 10.718, 8.576], [7.366, 8.175, 7.254], [2.6, 9.398, 1.23], [3.99, 3.136, 5.115], [6.613, 9.668, 9.961], [3.904, 4.014, 8.005], [2.915, 6.245, 8.762], [0.205, 9.24, 10.648], [4.536, 1.018, 8.334], [5.522, 8.766, 1.528]], "Ta": [[1.643, 10.469, 0.021], [3.839, 7.771, 2.156], [2.848, 10.1, 4.754], [3.741, 2.525, 0.699], [9.459, 5.385, 2.063]], "Y": [[7.926, 3.046, 4.946], [1.901, 4.708, 7.537], [1.962, 5.294, 1.594], [7.518, 3.692, 10.228], [8.906, 10.266, 0.098], [0.404, 8.416, 2.05], [0.671, 2.88, 10.022], [10.727, 2.349, 2.715], [0.786, 6.851, 5.148], [6.28, 9.843, 3.82], [0.086, 9.491, 7.64], [6.342, 10.255, 7.816], [6.742, 7.345, 0.061], [3.803, 7.427, 7.233]]}}, "run_times": ["melt and quench on the learned potential PET-MAD-S 1.6 (with VASP's single points, to correct its pressure), 6 runs (98 to 103 atoms): 6,567 to 7,632 s each on 4 vCPUs (AMD EPYC).", "r²SCAN+rVV10 relaxation in VASP, 6 runs (98 to 103 atoms): 430 to 811 s each on 16 vCPUs (AMD EPYC, Intel Xeon).", "r²SCAN response to a field in VASP, 4 runs (98 to 103 atoms): 870 to 2,704 s each on 16 vCPUs (AMD EPYC, Intel Xeon).", "r²SCAN+rVV10 force constants in VASP, 4 runs (98 to 103 atoms): 635 to 892 s each on 16 vCPUs (AMD EPYC).", "r²SCAN+rVV10 elastic constants in VASP, 6 runs (98 to 103 atoms): 757 to 1,042 s each on 16 vCPUs (AMD EPYC, Intel Xeon).", "HSE06 levels in VASP, 4 runs (98 to 103 atoms): 199 to 292 s each on 16 vCPUs (AMD EPYC, Intel Xeon).", "r²SCAN optical spectrum in VASP, 4 runs (98 to 103 atoms): 674 to 1,210 s each on 16 vCPUs (AMD EPYC, Intel Xeon)."]}